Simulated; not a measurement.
{"material": "Si₀.₅Ge₀.₅/Si₀.₉₃₇₅Sn₀.₀₆₂₅ on Si₀.₅Ge₀.₅(001)", "family": "junctions of silicon, germanium and tin", "design": {"substrate": "Si0.5Ge0.5", "face": "001", "first": "Si0.5Ge0.5", "second": "Si0.9375Sn0.0625"}, "junction": "Si₀.₅Ge₀.₅/Si₀.₉₃₇₅Sn₀.₀₆₂₅ on Si₀.₅Ge₀.₅(001)", "substrate": "Si0.5Ge0.5", "face": "001", "method": "VASP. Each layer is strained to the substrate's lattice and relaxed in r²SCAN+rVV10. Its band edges are HSE06's, plus the shift that spin–orbit coupling gives the valence edge in r²SCAN. A superlattice of the two, relaxed in r²SCAN, lines them up. An alloy's conduction edge is the centre of its lowest unfolded valley. Its valence edge comes from the centre of its cell's three top levels, split again by the standard three-band formula, with its parents' calculated splitting under this strain and the cell's own strength of spin–orbit coupling.", "check_against_measurements": {"summary": "Against 19 measured junctions on (001), the barrier for holes missed by 0.10 eV on average, which passed narrowly. Most were measured by only one laboratory each, 17 have pure silicon as one side, and only three differ in tin, by up to 10%. The four barriers for electrons all join silicon to alloys with at most 35% germanium, so those in germanium-rich or tin alloys are unchecked, as are junctions of germanium with its tin alloys, the (110) face and the gaps.", "properties": {"barrier for holes": {"bar": "met", "least_change_taken_as_resolved": "0.2 eV"}, "barrier for electrons": {"bar": "missed, with only four measured junctions against the six needed, though those were 0.05 eV off on average", "least_change_taken_as_resolved": "0.2 eV"}}}, "limits": "The atoms are at rest and the interfaces abrupt. Each layer is taken as coherent and uniform, whether or not it could be grown so. This method's gaps are mostly too small, by up to about 0.3 eV in cubic III–V compounds, 0.5 in cubic II–VI ones and 0.9 in ZnO, so it can close a narrow gap that is really open. Against the centre of the top levels in cells of 256 atoms, in r²SCAN without spin–orbit coupling, an alloy's valence edge was mostly within 0.04 eV, but up to 0.12 too low in alloys of very unlike anions, whose highest, partly localised level lay up to 0.18 above it. The small cell also mixes the valleys, so the conduction edge can lie 0.3 eV above the cell's lowest level, and is then uncertain by about 0.1.", "definition": "A barrier is the step in energy that a carrier meets in passing from the first layer into the second, as the mean of the superlattice's two interfaces. For electrons it is the second layer's conduction edge less the first's, and for holes the first layer's valence edge less the second's.", "barriers_eV": {"HSE06": {"electrons": -0.302, "holes": 0.154}, "HSE06 with spin–orbit coupling": {"electrons": -0.302, "holes": 0.193}}, "alignment_as_calculated": "of type II, with electrons in the second layer and holes in the first, whose edges lie 0.67 eV apart, though its smaller barrier is near enough to zero for the method's error to change the type", "first_layer": {"material": "Si0.5Ge0.5", "cell": "one special quasirandom structure of 32 atoms", "unstrained_a_by_Vegards_law_A": 5.541, "mean_strain_in_plane_percent": 0.0, "strain_along_growth_axis_percent": -0.26, "mean_tensile_stress_in_plane_GPa": 0.2, "mean_bond_lengths_A": {"Ge–Ge": 2.439, "Si–Ge": 2.396, "Si–Si": 2.359}, "band_gap_eV": {"HSE06": 1.027, "HSE06 with spin–orbit coupling": 0.968}, "HSE06_valleys_above_conduction_edge_eV": {"Δ": [0.06, 0.06, 0.0], "X": [0.2, 0.2, 0.13], "L": [0.46, 0.46, 0.46, 0.46], "Γ": [1.49]}, "splitting_of_top_two_valence_bands_from_its_parents_under_this_strain_eV": 0.0, "small_cells_own_highest_level_above_the_valence_edge_eV": 0.003, "structure_before_relaxing": {"cell_A": [[7.836, 0.0, 0.0], [0.0, 7.836, 0.0], [0.0, 0.0, 11.082]], "symbols": ["Ge", "Si", "Ge", "Ge", "Ge", "Ge", "Si", "Ge", "Si", "Si", "Si", "Ge", "Si", "Ge", "Ge", "Ge", "Ge", "Si", "Si", "Si", "Ge", "Ge", "Ge", "Si", "Si", "Si", "Ge", "Si", "Si", "Ge", "Si", "Si"], "positions_A": [[0.0, 0.0, 0.693], [1.959, 0.0, 2.078], [1.959, 1.959, 3.463], [0.0, 1.959, 4.848], [0.0, 0.0, 6.234], [1.959, 0.0, 7.619], [1.959, 1.959, 9.004], [0.0, 1.959, 10.389], [0.0, 3.918, 0.693], [1.959, 3.918, 2.078], [1.959, 5.877, 3.463], [0.0, 5.877, 4.848], [0.0, 3.918, 6.234], [1.959, 3.918, 7.619], [1.959, 5.877, 9.004], [0.0, 5.877, 10.389], [3.918, 0.0, 0.693], [5.877, 0.0, 2.078], [5.877, 1.959, 3.463], [3.918, 1.959, 4.848], [3.918, 0.0, 6.234], [5.877, 0.0, 7.619], [5.877, 1.959, 9.004], [3.918, 1.959, 10.389], [3.918, 3.918, 0.693], [5.877, 3.918, 2.078], [5.877, 5.877, 3.463], [3.918, 5.877, 4.848], [3.918, 3.918, 6.234], [5.877, 3.918, 7.619], [5.877, 5.877, 9.004], [3.918, 5.877, 10.389]]}, "structure_after_relaxing": {"cell_A": [[7.836, 0.0, 0.0], [0.0, 7.836, 0.0], [0.0, 0.0, 11.053]], "symbols": ["Ge", "Si", "Ge", "Ge", "Ge", "Ge", "Si", "Ge", "Si", "Si", "Si", "Ge", "Si", "Ge", "Ge", "Ge", "Ge", "Si", "Si", "Si", "Ge", "Ge", "Ge", "Si", "Si", "Si", "Ge", "Si", "Si", "Ge", "Si", "Si"], "positions_A": [[0.0, -0.0, 0.748], [1.976, -0.028, 2.099], [1.989, 1.974, 3.428], [-0.031, 1.99, 4.814], [-0.0, 0.0, 6.221], [1.977, 0.031, 7.628], [1.989, 1.977, 9.006], [0.031, 1.989, 10.385], [0.0, 3.918, 0.743], [1.973, 3.946, 2.046], [1.99, 5.862, 3.428], [0.031, 5.846, 4.814], [-0.0, 3.918, 6.218], [1.974, 3.888, 7.569], [1.989, 5.86, 9.006], [-0.031, 5.847, 10.385], [3.918, 0.0, 0.689], [5.86, 0.028, 2.099], [5.847, 1.974, 3.428], [3.946, 1.989, 4.813], [3.918, -0.0, 6.162], [5.859, -0.031, 7.628], [5.848, 1.976, 9.006], [3.89, 1.989, 10.383], [3.918, 3.918, 0.689], [5.863, 3.89, 2.046], [5.847, 5.862, 3.428], [3.89, 5.847, 4.813], [3.918, 3.918, 6.164], [5.862, 3.948, 7.569], [5.847, 5.859, 9.006], [3.946, 5.847, 10.383]]}}, "second_layer": {"material": "Si0.9375Sn0.0625", "cell": "one special quasirandom structure of 32 atoms", "unstrained_a_by_Vegards_law_A": 5.5, "mean_strain_in_plane_percent": 0.75, "strain_along_growth_axis_percent": -0.62, "mean_tensile_stress_in_plane_GPa": 1.3, "mean_bond_lengths_A": {"Si–Si": 2.37, "Si–Sn": 2.532}, "band_gap_eV": {"HSE06": 0.879, "HSE06 with spin–orbit coupling": 0.859}, "HSE06_valleys_above_conduction_edge_eV": {"Δ": [0.16, 0.16, 0.0], "X": [0.29, 0.26, 0.13], "L": [0.97, 0.98, 0.98, 0.97], "Γ": [2.06]}, "splitting_of_top_two_valence_bands_from_its_parents_under_this_strain_eV": 0.075, "small_cells_own_highest_level_above_the_valence_edge_eV": -0.007, "structure_before_relaxing": {"cell_A": [[7.836, 0.0, 0.0], [0.0, 7.836, 0.0], [0.0, 0.0, 10.923]], "symbols": ["Si", "Si", "Si", "Si", "Si", "Si", "Si", "Si", "Si", "Si", "Si", "Si", "Si", "Si", "Si", "Si", "Si", "Si", "Si", "Si", "Si", "Sn", "Si", "Si", "Si", "Si", "Si", "Si", "Si", "Si", "Si", "Sn"], "positions_A": [[0.0, 0.0, 0.683], [1.959, 0.0, 2.048], [1.959, 1.959, 3.414], [0.0, 1.959, 4.779], [0.0, 0.0, 6.144], [1.959, 0.0, 7.51], [1.959, 1.959, 8.875], [0.0, 1.959, 10.241], [0.0, 3.918, 0.683], [1.959, 3.918, 2.048], [1.959, 5.877, 3.414], [0.0, 5.877, 4.779], [0.0, 3.918, 6.144], [1.959, 3.918, 7.51], [1.959, 5.877, 8.875], [0.0, 5.877, 10.241], [3.918, 0.0, 0.683], [5.877, 0.0, 2.048], [5.877, 1.959, 3.414], [3.918, 1.959, 4.779], [3.918, 0.0, 6.144], [5.877, 0.0, 7.51], [5.877, 1.959, 8.875], [3.918, 1.959, 10.241], [3.918, 3.918, 0.683], [5.877, 3.918, 2.048], [5.877, 5.877, 3.414], [3.918, 5.877, 4.779], [3.918, 3.918, 6.144], [5.877, 3.918, 7.51], [5.877, 5.877, 8.875], [3.918, 5.877, 10.241]]}, "structure_after_relaxing": {"cell_A": [[7.836, 0.0, 0.0], [0.0, 7.836, 0.0], [0.0, 0.0, 10.931]], "symbols": ["Si", "Si", "Si", "Si", "Si", "Si", "Si", "Si", "Si", "Si", "Si", "Si", "Si", "Si", "Si", "Si", "Si", "Si", "Si", "Si", "Si", "Sn", "Si", "Si", "Si", "Si", "Si", "Si", "Si", "Si", "Si", "Sn"], "positions_A": [[0.001, 0.003, 0.682], [1.943, 0.02, 2.074], [1.94, 1.978, 3.416], [0.018, 1.974, 4.753], [0.11, 0.015, 6.023], [1.935, 0.021, 7.48], [1.953, 1.965, 8.882], [0.017, 1.979, 10.277], [0.024, 3.915, 0.711], [1.944, 3.9, 2.079], [1.959, 5.859, 3.389], [0.018, 5.857, 4.751], [0.003, 3.895, 6.122], [1.939, 3.902, 7.486], [1.845, 5.878, 8.778], [0.027, 5.856, 10.272], [3.92, 0.117, 0.779], [5.895, 0.02, 2.076], [5.895, 1.959, 3.443], [3.898, 1.975, 4.758], [3.801, -0.002, 6.054], [5.892, 0.019, 7.492], [5.876, 2.073, 8.986], [3.897, 1.983, 10.284], [3.903, 3.808, 0.809], [5.897, 3.9, 2.081], [5.875, 5.879, 3.416], [3.898, 5.859, 4.756], [3.915, 3.917, 6.15], [5.898, 3.891, 7.492], [6.001, 5.753, 8.882], [3.899, 5.863, 10.271]]}}, "superlattice_before_relaxing": {"cell_A": [[7.836, 0.0, 0.0], [0.0, 7.836, 0.0], [0.0, 0.0, 32.976]], "symbols": ["Ge", "Si", "Ge", "Ge", "Ge", "Ge", "Si", "Ge", "Si", "Si", "Si", "Ge", "Si", "Ge", "Ge", "Ge", "Ge", "Si", "Si", "Si", "Ge", "Ge", "Ge", "Si", "Si", "Si", "Ge", "Si", "Si", "Ge", "Si", "Si", "Ge", "Si", "Ge", "Ge", "Si", "Si", "Si", "Ge", "Ge", "Si", "Si", "Si", "Si", "Si", "Ge", "Si", "Si", "Si", "Si", "Si", "Si", "Si", "Si", "Si", "Si", "Si", "Si", "Si", "Si", "Si", "Si", "Si", "Si", "Si", "Si", "Si", "Si", "Sn", "Si", "Si", "Si", "Si", "Si", "Si", "Si", "Si", "Si", "Sn", "Si", "Si", "Si", "Si", "Si", "Si", "Si", "Si", "Si", "Si", "Si", "Si", "Si", "Si", "Si", "Si"], "positions_A": [[0.0, 7.836, 0.748], [1.976, 7.808, 2.099], [1.989, 1.974, 3.428], [7.806, 1.99, 4.814], [7.836, 0.0, 6.221], [1.977, 0.031, 7.628], [1.989, 1.977, 9.006], [0.031, 1.989, 10.385], [0.0, 3.918, 0.743], [1.973, 3.946, 2.046], [1.99, 5.862, 3.428], [0.031, 5.846, 4.814], [0.0, 3.918, 6.218], [1.974, 3.888, 7.569], [1.989, 5.86, 9.006], [7.805, 5.847, 10.385], [3.918, 0.0, 0.689], [5.86, 0.028, 2.099], [5.847, 1.974, 3.428], [3.946, 1.989, 4.813], [3.918, 0.0, 6.162], [5.859, 7.806, 7.628], [5.848, 1.976, 9.006], [3.89, 1.989, 10.383], [3.918, 3.918, 0.689], [5.863, 3.89, 2.046], [5.847, 5.862, 3.428], [3.89, 5.847, 4.813], [3.918, 3.918, 6.164], [5.862, 3.948, 7.569], [5.847, 5.859, 9.006], [3.946, 5.847, 10.383], [0.0, 7.836, 11.801], [1.976, 7.808, 13.152], [1.989, 1.974, 14.48], [7.806, 1.99, 15.867], [0.0, 3.918, 11.795], [1.973, 3.946, 13.099], [1.99, 5.862, 14.481], [0.031, 5.846, 15.867], [3.918, 0.0, 11.742], [5.86, 0.028, 13.152], [5.847, 1.974, 14.481], [3.946, 1.989, 15.866], [3.918, 3.918, 11.742], [5.863, 3.89, 13.099], [5.847, 5.862, 14.48], [3.89, 5.847, 15.866], [0.001, 0.003, 17.261], [1.943, 0.02, 18.653], [1.94, 1.978, 19.995], [0.018, 1.974, 21.332], [0.11, 0.015, 22.602], [1.935, 0.021, 24.059], [1.953, 1.965, 25.461], [0.017, 1.979, 26.856], [0.024, 3.915, 17.29], [1.944, 3.9, 18.658], [1.959, 5.859, 19.969], [0.018, 5.857, 21.33], [0.003, 3.895, 22.701], [1.939, 3.902, 24.065], [1.845, 5.878, 25.357], [0.027, 5.856, 26.851], [3.92, 0.117, 17.358], [5.895, 0.02, 18.655], [5.895, 1.959, 20.022], [3.898, 1.975, 21.337], [3.801, 7.835, 22.633], [5.892, 0.019, 24.071], [5.876, 2.073, 25.565], [3.897, 1.983, 26.863], [3.903, 3.808, 17.388], [5.897, 3.9, 18.66], [5.875, 5.879, 19.995], [3.898, 5.859, 21.335], [3.915, 3.917, 22.729], [5.898, 3.891, 24.071], [6.001, 5.753, 25.461], [3.899, 5.863, 26.85], [0.001, 0.003, 28.193], [1.943, 0.02, 29.584], [1.94, 1.978, 30.926], [0.018, 1.974, 32.264], [0.024, 3.915, 28.221], [1.944, 3.9, 29.589], [1.959, 5.859, 30.9], [0.018, 5.857, 32.262], [3.92, 0.117, 28.289], [5.895, 0.02, 29.587], [5.895, 1.959, 30.953], [3.898, 1.975, 32.268], [3.903, 3.808, 28.32], [5.897, 3.9, 29.591], [5.875, 5.879, 30.926], [3.898, 5.859, 32.266]]}, "superlattice_after_relaxing": {"cell_A": [[7.836, 0.0, 0.0], [0.0, 7.836, 0.0], [0.0, 0.0, 32.976]], "symbols": ["Ge", "Si", "Ge", "Ge", "Ge", "Ge", "Si", "Ge", "Si", "Si", "Si", "Ge", "Si", "Ge", "Ge", "Ge", "Ge", "Si", "Si", "Si", "Ge", "Ge", "Ge", "Si", "Si", "Si", "Ge", "Si", "Si", "Ge", "Si", "Si", "Ge", "Si", "Ge", "Ge", "Si", "Si", "Si", "Ge", "Ge", "Si", "Si", "Si", "Si", "Si", "Ge", "Si", "Si", "Si", "Si", "Si", "Si", "Si", "Si", "Si", "Si", "Si", "Si", "Si", "Si", "Si", "Si", "Si", "Si", "Si", "Si", "Si", "Si", "Sn", "Si", "Si", "Si", "Si", "Si", "Si", "Si", "Si", "Si", "Sn", "Si", "Si", "Si", "Si", "Si", "Si", "Si", "Si", "Si", "Si", "Si", "Si", "Si", "Si", "Si", "Si"], "positions_A": [[-0.005, 7.823, 0.71], [1.973, 7.809, 2.071], [1.986, 1.977, 3.402], [7.804, 1.992, 4.799], [7.837, 0.001, 6.216], [1.977, 0.033, 7.633], [1.99, 1.98, 9.02], [0.033, 1.994, 10.407], [-0.001, 3.932, 0.682], [1.972, 3.947, 2.006], [1.991, 5.861, 3.402], [0.035, 5.845, 4.802], [0.001, 3.918, 6.212], [1.975, 3.886, 7.571], [1.989, 5.858, 9.018], [7.805, 5.842, 10.407], [3.925, -0.001, 0.669], [5.865, 0.018, 2.081], [5.85, 1.979, 3.396], [3.948, 1.991, 4.79], [3.918, 0.003, 6.154], [5.859, 7.805, 7.634], [5.847, 1.978, 9.021], [3.889, 1.993, 10.406], [3.921, 3.921, 0.646], [5.866, 3.903, 2.01], [5.847, 5.86, 3.417], [3.887, 5.846, 4.8], [3.918, 3.916, 6.156], [5.862, 3.949, 7.571], [5.846, 5.857, 9.02], [3.945, 5.843, 10.405], [0.002, 7.837, 11.823], [1.976, 7.806, 13.182], [1.99, 1.964, 14.526], [7.805, 1.958, 15.922], [0.001, 3.917, 11.834], [1.974, 3.947, 13.15], [1.989, 5.871, 14.533], [0.019, 5.877, 15.919], [3.916, 0.0, 11.764], [5.86, 0.031, 13.172], [5.845, 1.961, 14.527], [3.945, 1.959, 15.926], [3.917, 3.918, 11.78], [5.862, 3.887, 13.146], [5.847, 5.876, 14.511], [3.902, 5.876, 15.916], [-0.003, -0.003, 17.315], [1.971, -0.001, 18.634], [1.976, 1.988, 19.939], [0.02, 1.979, 21.263], [0.112, 0.028, 22.569], [1.928, 0.026, 24.046], [1.952, 1.964, 25.456], [0.022, 1.981, 26.857], [-0.013, 3.919, 17.303], [1.971, 3.917, 18.585], [1.964, 5.845, 19.952], [0.023, 5.853, 21.319], [0.003, 3.882, 22.676], [1.934, 3.896, 24.056], [1.841, 5.879, 25.345], [0.032, 5.855, 26.849], [3.92, -0.006, 17.268], [5.864, -0.011, 18.642], [5.859, 1.958, 19.977], [3.895, 1.978, 21.331], [3.797, 7.836, 22.626], [5.896, 0.023, 24.06], [5.877, 2.075, 25.568], [3.892, 1.986, 26.867], [3.93, 3.923, 17.256], [5.864, 3.927, 18.642], [5.868, 5.876, 20.007], [3.891, 5.854, 21.337], [3.914, 3.914, 22.729], [5.902, 3.886, 24.064], [6.004, 5.751, 25.457], [3.895, 5.861, 26.852], [0.004, 0.004, 28.19], [1.937, 0.023, 29.594], [1.927, 1.954, 30.975], [0.001, 1.976, 32.335], [0.036, 3.915, 28.228], [1.936, 3.898, 29.639], [1.956, 5.884, 30.936], [-0.009, 5.861, 32.276], [3.919, 0.121, 28.297], [5.903, 0.027, 29.588], [5.913, 1.966, 30.961], [3.92, 1.978, 32.266], [3.89, 3.806, 28.338], [5.904, 3.896, 29.582], [5.882, 5.874, 30.906], [3.929, 5.86, 32.259]]}, "run_times": ["r²SCAN+rVV10 relaxation of a strained layer in VASP, 2 runs (32 atoms): 780 to 937 s each on 16 vCPUs (AMD EPYC).", "r²SCAN and HSE06 levels of a strained layer in VASP, 2 runs (32 atoms): 600 to 923 s each on 16 vCPUs (AMD EPYC, Intel Xeon).", "r²SCAN levels of a strained layer, without and with spin–orbit coupling, in VASP, 2 runs (32 atoms): 213 to 814 s each on 16 vCPUs (AMD EPYC).", "r²SCAN relaxation of the superlattice in VASP (96 atoms): 660 s on 60 vCPUs (Intel Xeon)."]}